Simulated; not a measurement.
{"material": "amorphous Si₅₅Zn₃₄P₁₁ oxide", "family": "silicate glasses and oxynitrides", "design": {"base": "Si", "second": "Zn", "second_percent": 34, "third": "P", "third_percent": 11, "fourth": null, "fourth_percent": 0, "nitrogen": 0}, "nominal_atomic_percent": {"O": 63.17, "P": 4.05, "Si": 20.26, "Zn": 12.52}, "method": "One cell of this glass, which learned potentials quenched from the melt and DFT then relaxed. One cell's values scatter about the glass's. Springs kept the hot anions from pairing. So fast a quench leaves more disorder than a real glass has, and the composition may really crystallise or unmix. VASP then calculated the cells in r²SCAN+rVV10 at one k-point, without spin. A cell counts as relaxed if no force is over 0.15 eV/Å. A learned potential proposes how the ions follow a strain or a field, and directions in which it slides are pinned. That can leave one cell's modulus a fifth too high. The moduli are Voigt's averages, an upper bound. Neighbours are counted within 1.32 times the cation's usual distance to its three nearest anions, and their means are over the cations. The mean bond length averages each kind of bond's median. The formation energy is from the elements' crystals and molecules, whose runs had their own cutoff and k-meshes, with no correction. The electrons' responses are plain r²SCAN's. The spectrum is of independent electrons on a finer mesh, with the empty bands raised by HSE06's shift. Tauc's line is fitted where α is 30,000 to 200,000 per cm, and no gap is given where it ends well below the cells' lowest transitions. The index is at 633 nm, from ε∞ in a finite field, with that spectrum's dispersion.", "check_against_measurements": {"summary": "Against measurements on dense films and bulk glasses of oxides and oxynitrides, this method's mean error, and its root-mean-square error in a change, were: density 1% low and 5% (45 cases); Young's modulus 18% low and 21% (29 cases); index 1% high and 3% (34 cases); dielectric constant κ 3% low and 37% (76 cases); Tauc gap 13% low and 23% (31 cases, and 1 with no value). Over amorphous materials of all sorts, they were 1% high and 2% for 50 bond lengths, and 1% high and 13% for 53 coordination numbers. No formation energy or thermal conductivity was compared.", "properties": {"density": {"bar": "met", "least_change_taken_as_resolved": "12%"}, "Young's modulus": {"bar": "missed, with an error in a change of 21% (23% among films), against a bar of 11% and 64% for predicting no change", "least_change_taken_as_resolved": "26%"}, "refractive index": {"bar": "missed, with an error in a change of 4.1% among films, against a bar of 3.5% and 19% for predicting no change", "least_change_taken_as_resolved": "7%"}, "dielectric constant κ": {"bar": "missed, with an error in a change of 37% (45% among films), against a bar of 15% and 90% for predicting no change", "least_change_taken_as_resolved": "57%"}, "Tauc gap": {"bar": "missed, with an error in a change of 23%, against a bar of 9% and 39% for predicting no change", "least_change_taken_as_resolved": "26%"}, "mean bond length": {"bar": "missed, with an error in a change of 2.7% among films, against a bar of 2% and 22% for predicting no change", "least_change_taken_as_resolved": "4%"}, "mean coordination number": {"bar": "missed, with an error in a change of 13% (15% among films), against a bar of 10% and 69% for predicting no change", "least_change_taken_as_resolved": "17%"}}}, "atoms_in_the_cell": {"O": 62, "P": 4, "Si": 20, "Zn": 12}, "density_g_per_cm3": 2.938, "youngs_modulus_gpa": 49.494, "mean_coordination": 3.972, "mean_bond_length_angstrom": 1.733, "formation_energy_ev_per_atom": -2.529, "static_dielectric_constant": 5.643, "refractive_index": 1.553, "tauc_gap_ev": 4.95, "bulk_modulus_gpa": 25.352, "shear_modulus_gpa": 21.068, "electronic_dielectric_constant": 2.379, "hse06_gap_between_levels_at_gamma_ev": 5.262, "failures": [], "structure_from_the_learned_potential": {"cubic_cell_side_angstrom": 11.3, "positions_angstrom": {"O": [[5.231, 10.8, 9.223], [4.234, 4.116, 9.976], [11.057, 1.802, 4.427], [3.858, 7.864, 8.678], [3.995, 0.947, 0.225], [3.581, 4.29, 1.405], [7.565, 10.011, 6.243], [7.413, 0.961, 9.202], [6.462, 5.966, 0.207], [5.107, 9.038, 6.86], [5.189, 1.607, 4.194], [7.467, 5.064, 6.699], [0.559, 3.059, 6.606], [5.672, 4.242, 4.394], [2.044, 9.014, 10.256], [7.68, 9.724, 9.684], [5.388, 0.269, 6.83], [3.109, 6.685, 0.524], [5.228, 11.218, 2.199], [11.248, 7.993, 0.997], [8.739, 7.157, 0.886], [0.36, 6.707, 4.329], [1.676, 6.495, 9.395], [6.41, 11.255, 0.156], [9.944, 4.134, 5.141], [6.875, 6.95, 2.701], [8.301, 2.652, 10.883], [1.405, 5.73, 2.264], [9.388, 11.176, 4.732], [8.214, 8.915, 3.909], [1.423, 4.643, 11.237], [7.535, 3.292, 8.574], [2.932, 11.071, 7.885], [3.171, 11.108, 3.777], [10.074, 8.909, 5.77], [6.883, 7.276, 5.451], [9.544, 10.848, 10.99], [1.275, 8.411, 7.719], [10.597, 6.064, 10.572], [8.992, 7.002, 7.27], [1.091, 4.004, 4.186], [1.97, 8.902, 2.598], [2.811, 6.016, 4.523], [0.341, 4.318, 8.884], [8.923, 6.321, 4.203], [2.713, 4.037, 7.736], [6.219, 7.105, 7.927], [0.589, 10.667, 3.891], [7.572, 2.713, 3.433], [9.744, 8.4, 10.102], [0.806, 5.708, 6.672], [0.189, 0.089, 6.415], [5.253, 4.078, 7.493], [9.653, 2.003, 8.825], [2.223, 9.107, 5.251], [4.115, 6.746, 6.514], [5.543, 10.286, 4.575], [5.837, 2.198, 1.161], [9.896, 10.173, 8.527], [4.251, 1.928, 8.568], [8.198, 4.779, 1.842], [6.904, 2.583, 6.009]], "P": [[5.329, 0.776, 0.923], [9.264, 9.885, 9.929], [4.822, 7.661, 7.483], [8.296, 2.242, 9.452]], "Si": [[7.478, 6.663, 6.859], [2.402, 5.315, 1.056], [10.96, 0.259, 4.865], [10.088, 7.377, 0.068], [6.668, 10.99, 9.873], [11.275, 3.243, 5.092], [2.166, 8.006, 9.06], [0.661, 5.395, 10.032], [4.07, 3.537, 8.472], [6.316, 2.78, 4.459], [1.128, 4.324, 7.465], [1.44, 5.536, 3.868], [8.828, 9.718, 5.19], [5.971, 10.243, 6.126], [4.355, 0.366, 8.117], [6.795, 3.689, 7.172], [2.044, 9.917, 3.853], [7.51, 6.181, 1.37], [4.75, 0.129, 3.753], [7.72, 7.365, 4.018]], "Zn": [[1.731, 10.182, 6.821], [0.225, 7.823, 2.827], [10.466, 0.662, 7.87], [4.463, 5.368, 5.093], [7.567, 3.04, 1.386], [8.615, 4.399, 3.743], [3.983, 2.904, 0.198], [10.227, 6.091, 5.709], [4.698, 5.711, 11.186], [1.955, 7.25, 5.95], [2.064, 8.435, 0.716], [10.378, 8.445, 7.579]]}}, "structure_relaxed_by_dft": {"cubic_cell_side_angstrom": 11.165, "positions_angstrom": {"O": [[5.158, 10.584, 9.14], [4.253, 4.134, 9.876], [11.0, 1.766, 4.264], [3.783, 7.657, 8.622], [3.95, 0.893, 0.188], [3.51, 4.167, 1.499], [7.443, 9.908, 6.214], [7.338, 0.886, 9.095], [6.386, 6.13, 0.079], [5.004, 8.914, 6.849], [5.153, 1.63, 4.147], [7.438, 4.977, 6.661], [0.523, 2.986, 6.511], [5.8, 4.243, 4.338], [2.016, 8.955, 10.134], [7.624, 9.516, 9.555], [5.248, 0.288, 6.786], [3.061, 6.567, 0.478], [5.133, 11.051, 2.191], [11.124, 7.995, 1.048], [8.62, 7.188, 0.997], [0.389, 6.683, 4.284], [1.514, 6.435, 9.321], [6.361, 11.044, 0.186], [9.835, 4.089, 5.007], [6.664, 6.875, 2.682], [8.273, 2.551, 10.772], [1.301, 5.649, 2.149], [9.224, 11.097, 4.654], [8.006, 8.868, 3.838], [1.468, 4.467, 11.036], [7.361, 3.228, 8.545], [2.809, 10.998, 7.907], [3.068, 11.106, 3.768], [9.934, 8.807, 5.626], [6.78, 7.179, 5.416], [9.457, 10.684, 10.863], [1.258, 8.308, 7.599], [10.433, 5.902, 10.665], [8.924, 6.936, 7.201], [1.147, 3.988, 4.141], [2.073, 8.792, 2.566], [2.85, 6.012, 4.32], [0.19, 4.27, 8.766], [8.813, 6.308, 4.096], [2.623, 3.952, 7.741], [6.139, 6.978, 7.88], [0.518, 10.416, 3.779], [7.589, 2.615, 3.365], [9.7, 8.244, 9.983], [0.813, 5.639, 6.588], [0.202, 0.077, 6.277], [5.157, 3.99, 7.337], [9.519, 1.995, 8.641], [2.274, 9.028, 5.196], [4.07, 6.622, 6.419], [5.401, 10.147, 4.554], [5.786, 2.133, 1.143], [9.823, 10.031, 8.407], [4.237, 1.91, 8.603], [7.99, 4.758, 1.754], [6.907, 2.5, 5.948]], "P": [[5.267, 0.72, 0.907], [9.202, 9.717, 9.802], [4.748, 7.516, 7.422], [8.195, 2.179, 9.339]], "Si": [[7.411, 6.572, 6.814], [2.377, 5.186, 1.028], [10.815, 0.241, 4.739], [9.974, 7.305, 0.164], [6.608, 10.772, 9.769], [0.004, 3.197, 4.974], [2.093, 7.903, 8.974], [0.577, 5.273, 9.961], [4.026, 3.505, 8.402], [6.344, 2.733, 4.396], [1.062, 4.252, 7.393], [1.441, 5.517, 3.747], [8.667, 9.637, 5.114], [5.845, 10.123, 6.101], [4.265, 0.361, 8.113], [6.717, 3.617, 7.092], [2.058, 9.819, 3.796], [7.354, 6.194, 1.326], [4.667, 0.164, 3.731], [7.563, 7.307, 3.956]], "Zn": [[1.746, 10.087, 6.735], [0.176, 7.944, 2.897], [10.373, 0.656, 7.744], [4.494, 5.363, 4.861], [7.536, 2.939, 1.362], [8.507, 4.399, 3.628], [3.949, 2.872, 0.215], [10.11, 6.034, 5.615], [4.65, 5.797, 10.879], [1.983, 7.153, 5.852], [2.044, 8.322, 0.716], [10.334, 8.34, 7.435]]}}, "run_times": ["melt and quench on the learned potential PET-MAD-S 1.6 (with VASP's single points, to correct its pressure), 6 runs (98 to 100 atoms): 5,337 to 7,757 s each on 4 vCPUs (AMD EPYC).", "r²SCAN+rVV10 relaxation in VASP, 6 runs (98 to 100 atoms): 488 to 1,727 s each on 16 vCPUs (AMD EPYC, Intel Xeon).", "r²SCAN response to a field in VASP, 4 runs (98 to 100 atoms): 1,098 to 2,400 s each on 16 vCPUs (AMD EPYC, Intel Xeon).", "r²SCAN+rVV10 force constants in VASP, 4 runs (98 to 100 atoms): 1,006 to 1,727 s each on 16 vCPUs (AMD EPYC, Intel Xeon).", "r²SCAN+rVV10 elastic constants in VASP, 5 runs (98 to 100 atoms): 1,805 to 2,602 s each on 16 vCPUs (AMD EPYC, Intel Xeon).", "HSE06 levels in VASP, 4 runs (98 to 100 atoms): 129 to 220 s each on 16 vCPUs (AMD EPYC, Intel Xeon).", "r²SCAN optical spectrum in VASP, 4 runs (98 to 100 atoms): 521 to 713 s each on 16 vCPUs (AMD EPYC, Intel Xeon).", "r²SCAN response to a field in VASP (again, by damped steps, as the Born charges had missed their sum rule), 2 runs (98 to 100 atoms): 1,378 to 2,626 s each on 16 vCPUs (AMD EPYC, Intel Xeon).", "r²SCAN+rVV10 elastic constants in VASP, with no result: 2,185 s on 16 vCPUs (Intel Xeon)."]}